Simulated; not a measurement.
{"formula": "SmOF", "space_group": "R-3m", "property": "point defect", "of": {"defect": "C on O's site"}, "method": {"name": "HSE06 supercell at one k-point, with the atoms held where r²SCAN left them after a search in PBEsol, and corrected for its size", "program": "VASP 6.6.1, with our DFT code for the band gap and the permittivities, and pydefect 0.10.1 for the correction"}, "notes": ["Charges from +4 to −2 were calculated, in a supercell of 66 atoms whose images lie 10.3 Å apart. There, at one mean-value k-point, away from Γ, VASP relaxed 24 defect structures with PBEsol, and then, with r²SCAN, the best at each charge that the defect held. A relaxation stops, often at its first step in the second functional, once it is predicted to gain under 4 meV more in the first or 8 meV in the second, and that gain is counted. One that runs out of steps may have up to 50 meV left. The size correction (after Kumagai and Oba) uses a static permittivity of 11.7 to 12.7 by axis.", "The remaining notes are on the crystal's structure and ground state.", "Sm is calculated as trivalent, with its 4f electrons held in the core, so their moment and levels are left out. Its PAW file is pslibrary's, regenerated with an added f projector that was set by agreement with VASP.", "Sm's empty 4f level may really lie below the conduction band, and narrow the gap.", "The gap in r²SCAN is usually too narrow, unless a real 4f level lies inside it."], "caution": "Some of these results are doubtful; see the notes after them.", "structure": {"cell": {"a": 3.898, "c": 19.401}, "sites": [["Sm", "6c", 0, 0, 0.2419], ["O", "6c", 0, 0, 0.1215], ["F", "6c", 0, 0, 0.3697]], "relaxed_in": "r²SCAN", "starting_structure": "a calculated one from the Materials Project"}, "values": {"host_band_gap_eV": 6.24, "stable_charges": [4, 2, 1, -1, -2], "further_charges_may_be_stable": true, "transition_levels": [{"charges": "+4/+2", "above_valence_band_eV": 2.69, "below_conduction_band_eV": 3.55}, {"charges": "+2/+1", "above_valence_band_eV": 3.13, "below_conduction_band_eV": 3.11}, {"charges": "+1/-1", "above_valence_band_eV": 3.36, "below_conduction_band_eV": 2.88}, {"charges": "-1/-2", "above_valence_band_eV": 4.01, "below_conduction_band_eV": 2.23}]}, "ground_state": {"method": "r²SCAN", "program": "our DFT code", "energy_above_hull_meV_per_atom": 0, "magnetic_order_without_4f_moments": "none"}, "notes_on_the_results": {"notes": ["VASP then ran HSE06 on eight of the defect's structures and on the perfect cell, with the atoms held. Those are the states that were stable in r²SCAN or might become so, and the hybrid hasn't tested any other charge. The valence-band top is the perfect cell's highest level, moved by r²SCAN's step from its k-point to the true top, and the gap of 6.2 eV is HSE06's by our DFT code. The 4f electrons of Sm are held in the core, so any band edge, level or trapping that they would bring is left out.", "As the Fermi level rises through the gap, the defect's charge goes from +4 to +2, then +1, then −1, then −2. (+4/+2) lies 2.69 eV above the valence-band top and 3.55 eV below the conduction-band bottom. It takes more than one electron at once (negative U), and there the charge +3 lies 0.34 eV higher. (+2/+1) lies 3.13 eV above the valence-band top and 3.11 eV below the conduction-band bottom. (+1/−1) lies 3.36 eV above the valence-band top and 2.88 eV below the conduction-band bottom. It takes more than one electron at once, but there the charge 0 lies 0.03 eV higher, so near that a negative U isn't shown. (−1/−2) lies 4.01 eV above the valence-band top and 2.23 eV below the conduction-band bottom.", "Counting from the valence-band top, the study from r²SCAN's energies, in the same gap, has (+4/+2) at 2.46 eV; (+2/0) at 3.07 eV; (0/−1) at 3.33 eV; (−1/−2) at 4.04 eV.", "At a charge of −2, it has 4 Sm at 2.27 Å and 3 F at 2.92 to 2.95 Å, where O had 4 Sm at 2.33 Å and 3 F at 2.79 Å. At a charge of −1, with one unpaired electron and 84% of the atoms' spin on one C and one Sm, it has 4 Sm at 2.25 to 2.36 Å and 3 F at 2.87 to 2.90 Å, where O had 4 Sm at 2.33 Å and 3 F at 2.79 Å. At a charge of +1, with one unpaired electron and 71% of the atoms' spin on one C and one O, it has 1 O at 1.45 Å, 3 Sm at 2.39 to 2.51 Å and 2 F at 2.92 to 2.94 Å, where O had 4 Sm at 2.33 Å and 3 F at 2.79 Å (of which 1 Sm is now 2.53 Å away and 1 F is now 3.09 Å away), and lies 0.4 Å off the site, and one O atom has moved 1.0 Å towards the defect's site. At a charge of +2, with two unpaired electrons and 55% of the atoms' spin on one C, it has 1 O at 1.35 Å, 2 Sm at 2.49 to 2.53 Å and 2 F at 2.83 to 2.86 Å, where O had 4 Sm at 2.33 Å and 3 F at 2.79 Å (of which 2 Sm are now 2.60 Å away and 1 F is now 3.03 Å away), and lies 0.4 Å off the site, and one O atom has moved 1.1 Å towards the defect's site. At a charge of +4, it has 2 O at 1.32 Å and 1 F at 2.78 Å, where O had 4 Sm at 2.33 Å and 3 F at 2.79 Å (of which 4 Sm are now 2.55 to 3.30 Å away and 2 F are now 3.32 Å away), and lies 0.9 Å off the site, and 2 O atoms have moved 1.0 to 1.1 Å towards the defect's site.", "At a charge of +4, HSE06 leaves a force of 0.8 eV/Å, net of any in the perfect cell, on an atom, so that state might gain up to some tenths of an eV by relaxing.", "No charge more positive than +4 was calculated, though it may reach one, so a level may be missing. Each charge's spin was chosen at a k-point that splits degenerate levels, and in PBEsol unless another came close there, so a higher one may be the true one. Only the nearest neighbours are listed, so longer bonds may be left out.", "HSE06 often makes so wide a gap too narrow, by a few tenths of an eV or, in the widest, by over 2 eV, so levels may lie further from one edge or both than is given, and one just inside the true gap may be missed."], "on_the_method": {"known_error": "Only two deep acceptors' levels were checked, which were 0.06 and 0.13 eV deeper than measured."}}, "run_times": {"this_property": ["Our DFT code, r²SCAN single point (6 atoms, 108 k-points): 3 s on 4 vCPUs (Intel Xeon 6975P-C).", "Our DFT code, HSE06 single point with band energies (6 atoms, 64 k-points, bands at 2 k-points): 18 s on 16 vCPUs (Intel Xeon).", "Our DFT code, r²SCAN single point with band energies (6 atoms, 256 k-points, bands at 4 k-points): 9 s on 4 vCPUs (Intel Xeon Platinum 8259CL).", "Our DFT code, r²SCAN DFPT Γ-point phonons, permittivity and Born charges with their ground state (6 atoms, 108 k-points): 70 s on 4 vCPUs (AMD EPYC).", "pydefect, finite-size charge corrections, 36 runs: 1 to 3 s each on 4 vCPUs (AMD EPYC), summing to 76 s.", "Its runs, timed or not, include those on the perfect crystal, and the semilocal search for the defect's structures."]}}